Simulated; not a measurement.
{"formula": "Ba2AlAmO5", "space_group": "P2_1", "property": "magnetic ground state among collinear orders", "method": {"name": "r²SCAN", "program": "dft", "known_error": "On compounds of Ce, Yb and the actinides in our tests, it told rightly whether a magnet has a net moment or is an antiferromagnet in 29 of 41, and gave moments to 30 of 43 that have no magnetic order."}, "notes": ["The moments are spins alone, and a site's is that within a sphere whose radius is about 0.4 of its atom's shortest bond.", "A label such as O5 counts that element's sites, in the structure's order.", "The values with spin–orbit coupling rest on a further run, with no atom moved and the spins started along c. All the others leave it out.", "Nearly all the compounds of Am from which the hull is built are copies of like elements' compounds, so a missing competing phase is likelier than usual.", "A partly filled 5f shell has several states in r²SCAN, and a calculation can end in one that is up to 0.1 eV per atom above the lowest, with another gap and another ranking of the magnetic orders. In our tests against measurement, r²SCAN bound trivalent americium too weakly, by about 0.8 eV for each Am atom, and tetravalent by 0.4. So it can make americium divalent where it really isn't.", "The moments on americium are the spins alone, without the orbital moment. In trivalent americium, the usual kind, the orbital moment cancels the spin, so americium may really have no moment.", "r²SCAN puts the filled 5f levels of americium too high and the empty ones too low, so the real gap may be much wider than r²SCAN's, as it was by 1.5 to 2 eV in our tests of three dioxides.", "The ground state's two gaps alone don't show whether spin–orbit coupling has inverted the bands.", "With spin–orbit coupling a gap in r²SCAN is usually too narrow, unless the bands are inverted, so it needn't be nearer the real one than the gap without."], "caution": "Some of these results are doubtful; see the notes after them.", "values": {"magnetic_order": "ferromagnetic", "kind_of_order_is_decided_in_this_method": false, "net_moment_μB_per_formula_unit": 6.0, "magnetisation_T": 0.47, "site_moments_μB": {"Am": 5.27, "O5": -0.06}, "with_spin_orbit": {"sizes_of_spin_moments_μB": {"Am": 5.09}, "net_spin_moment_μB_per_formula_unit": 5.85}, "without_it_on_the_same_k_points": {"sizes_of_spin_moments_μB": {"Am": 5.27}, "net_spin_moment_μB_per_formula_unit": 6.0}, "list_of_orders": [{"order": "parallel spins", "energy_meV_per_magnetic_atom": 0}, {"order": "spins opposed in none of the Am–Am pairs at 4.52 Å, all at 5.52 Å and none at 6.06 Å", "energy_meV_per_magnetic_atom": 0.4}, {"order": "spins opposed in none of the Am–Am pairs at 4.52 Å, none at 5.52 Å and all at 6.06 Å", "energy_meV_per_magnetic_atom": 0.7}, {"order": "spins opposed in none of the Am–Am pairs at 4.52 Å, all at 5.52 Å and all at 6.06 Å", "energy_meV_per_magnetic_atom": 0.9}, {"order": "spins opposed in all of the Am–Am pairs at 4.52 Å, none at 5.52 Å and none at 6.06 Å", "energy_meV_per_magnetic_atom": 50}]}, "structure": {"cell": {"a": 7.31, "b": 6.094, "c": 7.503, "beta": 117.1}, "sites": [["Ba", "2a", 0.1296, -0.0017, 0.3958], ["Ba", "2a", 0.3104, 0.5, 0.1369], ["Al", "2a", 0.1653, 0.9895, 0.8399], ["Am", "2a", 0.4021, 0.4992, 0.6618], ["O", "2a", 0.0952, 0.5139, 0.3425], ["O", "2a", 0.2119, 0.0105, 0.091], ["O", "2a", 0.2445, 0.7295, 0.7926], ["O", "2a", 0.298, 0.1968, 0.7812], ["O", "2a", 0.4957, 0.7702, 0.504]], "relaxed_in": "r²SCAN", "starting_structure": "a guess, made by putting other elements into another crystal's structure, with its cell estimated from like compounds, by learned potentials and a fit to DFT's volumes"}, "ground_state": {"method": "r²SCAN", "program": "dft", "energy_above_hull_meV_per_atom": 3}, "notes_on_the_results": {"notes": ["By their coarse meshes of k-points, the list's energies can be several meV off.", "The magnetic order is undecided, since the lowest states are too close to rank with confidence. One of them has opposed spins and no net moment, and the values are for another. The pairs that O bridges at over 140° are Am–O–Am at 4.52 Å (173°).", "This is the lowest state found from 11 collinear starts. The list's distances and energies, per Am, are from rougher runs with fewer k-points, on the structure relaxed from parallel spins. With the full k-points, and relaxed only where that promised a gain, the best other state lies 0.4 meV per Am higher. The list leaves out further states, from +16.5 up."]}}